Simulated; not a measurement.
{"series": "Co through sheets with a six-atom hole (one ring)", "what_changes": "the sheet", "about": "These values are gathered from the members' own records, and the series may have further members that aren't given here. A pair of members is compared in the methods that have both. The methods disagree on it if two put it in opposite orders, each by more than any stated margin, and it's otherwise too close to tell if one is within that margin. Signs are counted likewise. A percentage is null where the mean size is within the margin. Agreement between methods doesn't show that they're right.", "quantities": [{"quantity": "the barrier for one neutral atom to pass through, from where it lands on the upper face (0 where it falls into the opening; a low one can hide a deep trap, as it leaves out the energy to get away), in eV", "methods_and_checks": ["Plane-wave PAW DFT in our DFT code, on a neutral, free-standing sheet. r²SCAN+rVV10 (in TaS₂ and NbS₂, rev-vdW-DF2) relaxed the minima and paths, which the learned potential PET-MAD-S 1.6 proposed, and the other functionals are single points at its structures. The barriers are unchecked, as we found no measured one for a metal's passage through a known opening. Against related measurements, mostly on supported sheets or bulk crystals, r²SCAN+rVV10 missed two of our marks. Taking a top under the free atom's energy plus 0.3 eV as passable, it gave 4 of 5 reported outcomes (3 of them inferred with DFT's help), but not the only one that was blocked, Au at bilayer silica. For K on graphene it gave a binding 46% (0.46 eV) stronger, and a height just over 7% lower, than those on graphite, against marks of 25% and 7%. It met our marks on 6 bond lengths in graphene's holes (1.2% off on average; 4 are EXAFS fits of N-doped carbon powders) and on adatoms' sites and magnetism (5 of 6 right, but not Co's site). The search can miss a lower path or minimum. A second one, with other random starts and twice the effort, moved 5 of 58 random cases' barriers by over 0.1 eV: one down by 0.4 eV (53%), and four up by 8 to 14%. Another learned potential led DFT to a barrier over 0.1 eV lower in 2 of 27 (by 4 to 5%), and to such a deeper minimum in 1 of 28 (by 7% of its binding). Cells about twice as large moved 10 barriers by 0.05 eV on average (1.5% of their mean, but 45% of the smallest), and their binding energies by up to 7%, though the cases that depend most on the k-mesh weren't among them. In 4 cases VASP, on the same structures, differed by up to 0.02 eV in the barrier (at most 8%) and up to 0.13 eV in the binding energy (29% of that one)."], "members": [{"member": "graphene", "note": "From above the atom relaxes as far as it does from below, so no barrier was found on the way in. What holds it back is the depth of its minimum. In r²SCAN+rVV10 the opening holds the atom 5.2 eV more tightly than the perfect sheet does, so getting away costs more than passing.", "r²SCAN+rVV10": 0.0}, {"member": "monolayer h-BN", "note": "From above the atom relaxes as far as it does from below, so no barrier was found on the way in. What holds it back is the depth of its minimum. In r²SCAN+rVV10 the opening holds the atom 4.1 eV more tightly than the perfect sheet does, so getting away costs more than passing.", "r²SCAN+rVV10": 0.0}]}, {"quantity": "the atom's binding energy in the deepest minimum that was found at the opening with the sheet's atoms in their places, from the free atom (positive where it binds), in eV", "methods_and_checks": ["Plane-wave PAW DFT in our DFT code, on a neutral, free-standing sheet. r²SCAN+rVV10 (in TaS₂ and NbS₂, rev-vdW-DF2) relaxed the minima and paths, which the learned potential PET-MAD-S 1.6 proposed, and the other functionals are single points at its structures. The barriers are unchecked, as we found no measured one for a metal's passage through a known opening. Against related measurements, mostly on supported sheets or bulk crystals, r²SCAN+rVV10 missed two of our marks. Taking a top under the free atom's energy plus 0.3 eV as passable, it gave 4 of 5 reported outcomes (3 of them inferred with DFT's help), but not the only one that was blocked, Au at bilayer silica. For K on graphene it gave a binding 46% (0.46 eV) stronger, and a height just over 7% lower, than those on graphite, against marks of 25% and 7%. It met our marks on 6 bond lengths in graphene's holes (1.2% off on average; 4 are EXAFS fits of N-doped carbon powders) and on adatoms' sites and magnetism (5 of 6 right, but not Co's site). The search can miss a lower path or minimum. A second one, with other random starts and twice the effort, moved 5 of 58 random cases' barriers by over 0.1 eV: one down by 0.4 eV (53%), and four up by 8 to 14%. Another learned potential led DFT to a barrier over 0.1 eV lower in 2 of 27 (by 4 to 5%), and to such a deeper minimum in 1 of 28 (by 7% of its binding). Cells about twice as large moved 10 barriers by 0.05 eV on average (1.5% of their mean, but 45% of the smallest), and their binding energies by up to 7%, though the cases that depend most on the k-mesh weren't among them. In 4 cases VASP, on the same structures, differed by up to 0.02 eV in the barrier (at most 8%) and up to 0.13 eV in the binding energy (29% of that one)."], "members": [{"member": "graphene", "r²SCAN+rVV10": 6.01, "HSE06+rVV10": 5.54, "rev-vdW-DF2": 6.72, "RPBE": 6.08}, {"member": "monolayer h-BN", "r²SCAN+rVV10": 4.87, "HSE06+rVV10": 4.38, "rev-vdW-DF2": 4.79, "RPBE": 4.32}], "agreement": {"margin": 0.1, "all methods": {"on_each_member's_sign": {"agree": 2, "disagree": 0}, "on_each_pair's_order": {"agree": 1, "disagree": 0}}, "HSE06+rVV10 against r²SCAN+rVV10": {"on_each_member's_sign": {"agree": 2, "disagree": 0}, "on_each_pair's_order": {"agree": 1, "disagree": 0}, "mean_difference": -0.48, "mean_absolute_difference_as_percent_of_the_mean_size": 8.8, "mean_absolute_difference_in_changes_between_members_as_percent_of_their_mean_size": 1.8}, "rev-vdW-DF2 against r²SCAN+rVV10": {"on_each_member's_sign": {"agree": 2, "disagree": 0}, "on_each_pair's_order": {"agree": 1, "disagree": 0}, "mean_difference": 0.315, "mean_absolute_difference_as_percent_of_the_mean_size": 7.3, "mean_absolute_difference_in_changes_between_members_as_percent_of_their_mean_size": 69.3}, "RPBE against r²SCAN+rVV10": {"on_each_member's_sign": {"agree": 2, "disagree": 0}, "on_each_pair's_order": {"agree": 1, "disagree": 0}, "mean_difference": -0.24, "mean_absolute_difference_as_percent_of_the_mean_size": 5.7, "mean_absolute_difference_in_changes_between_members_as_percent_of_their_mean_size": 54.4}}}]}